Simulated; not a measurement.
{"formula": "SnSbO2Br", "space_group": "Cmcm", "property": "effective masses", "method": {"name": "r²SCAN without spin–orbit coupling or phonons, as the bare bands' conductivity masses, averaged over each edge's carriers at 300 K", "program": "The DFT code and BoltzTraP2 26.3.1", "known_error": "In our tests against HSE06 with spin–orbit coupling, r²SCAN's mean masses were 8% off for the electrons of 12 semiconductors and 13% off for the holes of nine, which were mostly too light."}, "notes": ["A carrier's mass is the harmonic mean over directions.", "The distance to the next band is the least at one k-point, among the states within 0.1 eV of the edge.", "Spin–orbit coupling on its heavy atoms can change the masses markedly.", "Coordinates of k are in the reciprocal axes of the conventional cell.", "The remaining notes are on the crystal's structure and ground state.", "The gap in r²SCAN is typically 20 to 30% too narrow, by our tests."], "structure": {"cell": {"a": 5.561, "b": 12.684, "c": 5.471}, "sites": [["Sn", "4c", 0, 0.1035, 0.25], ["Sb", "4c", 0, 0.4195, 0.25], ["O", "8e", 0.2678, 0, 0], ["Br", "4c", 0, 0.7558, 0.25]], "relaxed_in": "r²SCAN", "starting_structure": "a calculated one from the Alexandria database"}, "values": {"electron_mass_mₑ": 0.35, "electron_masses_by_direction_mₑ": {"along c": 0.27, "along a": 0.31, "along b": 0.6}, "electron_density_of_states_mass_mₑ": 0.36, "effective_density_of_conduction_states_at_300_K_per_cm3": 5.5e+18, "conduction_bottom_at": "Γ", "distance_to_the_next_conduction_band_eV": 0.18, "hole_mass_mₑ": 0.92, "hole_masses_by_direction_mₑ": {"along c": 0.57, "along a": 0.85, "along b": 2.9}, "hole_density_of_states_mass_mₑ": 2.8, "effective_density_of_valence_states_at_300_K_per_cm3": 1.2e+20, "valence_top_at": "near k = (0.59, 0, 0.44)", "distance_to_the_next_valence_band_eV": 0.0}, "ground_state": {"method": "r²SCAN", "program": "dft", "energy_above_hull_meV_per_atom": 81, "magnetic_order": "none"}, "run_times": {"this_property": ["r²SCAN single point with band energies, 2 runs (10 atoms, 48 k-points): 8 s (bands at 1 k-point) and 13 s (bands at 58 k-points) on 4 vCPUs (Intel Xeon).", "r²SCAN single point with band energies, 5 runs (10 atoms, 48 k-points): from 9 s to 21 s (both of those: bands at 320 k-points) on 16 vCPUs (Intel Xeon), summing to 64 s.", "BoltzTraP2, band interpolation and Boltzmann transport (10 atoms, 4 bands, 803 irreducible k-points): 21 s on 4 vCPUs (AMD EPYC).", "Together these used 20 vCPU-minutes."]}}